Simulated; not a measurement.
{"formula": "MnFeSi2", "space_group": "P2_1", "property": "magnetic moments under pressure", "method": {"name": "r²SCAN, from cells of slightly less and more volume with the shape and atoms relaxed, at 0 K", "program": "dft", "known_error": "In our tests of r²SCAN on three strongly magnetic metals, the net moment's fall with pressure was within 12% of the measured one in two of them, but three times too small in YFe₂, and in 29 crystals whose d ln m/d ln V was 1 or more, another meta-GGA found no magnetic order in half, and typically differed by a factor of two in the rest."}, "notes": ["The remaining notes are on the crystal's structure and ground state.", "r²SCAN puts the magnetic metals Cr, Fe and Co too low in energy beside many of their compounds, so one that has been made can seem unstable, most of all where that element is among its competing phases.", "r²SCAN can give a metal moments that are too large, or that the real one lacks, and can choose the wrong order."], "structure": {"cell": {"a": 4.485, "b": 4.501, "c": 4.499, "beta": 90.56}, "sites": [["Mn", "2a", 0.1371, 0, 0.1098], ["Fe", "2a", 0.3591, 0.7223, 0.6131], ["Si", "2a", 0.1586, 0.2074, 0.5942], ["Si", "2a", 0.3466, 0.5142, 0.1008]], "relaxed_in": "r²SCAN", "starting_structure": "a calculated one from the Materials Project"}, "values": {"log_moment_slope_with_log_volume": 1.5, "hydrostatic_bulk_modulus_GPa": 191}, "ground_state": {"method": "r²SCAN", "program": "dft", "energy_above_hull_meV_per_atom": 37, "magnetic_order": "ferromagnetic"}, "notes_on_the_results": {"notes": ["With 2% less and more volume (steps of 0.02 in ln V), and the shape and atoms relaxed, in the same magnetic order, the pressure changes by +4.09 and −3.53 GPa, which is a bulk modulus of 191 GPa. Each 1% of volume changes a by 0.34%, b by 0.33% and c by 0.33%, and the angles too.", "The integral of the spin density's size, which is 1.02 μB per atom, changes by −2.65% when squeezed and by +3.37% when stretched, so d ln m/d ln V is 1.50. The net moment changes by −0.052 and +0.078 μB per formula unit."]}, "run_times": {"this_property": ["r²SCAN relaxation in a fixed cell, 7 runs (8 atoms, 972 k-points, spin-polarised): from 38 s (2 steps) to 69 s (4 steps) on 16 vCPUs (AMD EPYC), summing to 6.8 min."]}}